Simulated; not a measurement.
{"formula": "ScNbN2", "space_group": "P6_3/mmc", "property": "elastic stiffness", "method": {"name": "r²SCAN, from the stresses under strains of about 2% with the atoms relaxed, at 0 K", "program": "dft", "known_error": "In our tests of r²SCAN on semiconductors and insulators without moments, the bulk modulus was typically 6% from the measured one (167 crystals), and the shear modulus 4%, mostly too high (57). The strained cells have tetrahedra with Blöchl's correction."}, "notes": ["The constants are the independent ones, in Voigt's notation, with x along a and y in the plane of a and b.", "The first three moduli are a polycrystal's, as Hill's means of Reuss's and Voigt's bounds, and they give the sound speeds and the Debye temperature. The hydrostatic bulk modulus is a single crystal's, in the limit of zero pressure. The minimum conductivity is Cahill's estimate of what vibrations alone would carry in the same solid fully disordered, at high temperature, and isn't the crystal's.", "An elastically stable crystal can still have unstable vibrations."], "caution": "The crystal's structure or ground state is in some doubt; see the notes after the results.", "values": {"bulk_modulus_GPa": 279, "shear_modulus_GPa": 203, "young_modulus_GPa": 491, "poisson_ratio": 0.21, "elastically_stable": true, "elastic_constants_GPa": {"C11": 554, "C12": 154, "C13": 130, "C33": 576, "C44": 197}, "density_g_per_cm3": 6.38, "hydrostatic_bulk_modulus_GPa": 279, "bulk_modulus_bounds_GPa": [279, 279], "shear_modulus_bounds_GPa": [203, 203], "universal_anisotropy_index": 0.01, "bulk_over_shear_modulus": 1.37, "young_moduli_along_x_y_z_GPa": [495, 495, 529], "linear_compressibilities_along_x_y_z_per_TPa": [1.19, 1.19, 1.2], "longitudinal_sound_speed_km_per_s": 9.29, "transverse_sound_speed_km_per_s": 5.64, "mean_sound_speed_km_per_s": 6.24, "debye_temperature_K": 840, "minimum_lattice_thermal_conductivity_W_per_m_K": 2.3}, "structure": {"cell": {"a": 3.068, "c": 10.591}, "sites": [["Sc", "2a", 0, 0, 0], ["Nb", "2c", "1/3", "2/3", 0.25], ["N", "4f", "1/3", "2/3", 0.6234]], "relaxed_in": "r²SCAN", "starting_structure": "a calculated one, made by putting other elements into a structure from the Materials Project or the Crystallography Open Database and relaxing it with the learned potential PET-OMat"}, "ground_state": {"method": "r²SCAN", "program": "dft", "energy_above_hull_meV_per_atom": 0, "magnetic_order": "none"}, "notes_on_the_results": {"notes": ["The remaining notes are on the crystal's structure and ground state.", "In r²SCAN, a gap as narrow as this crystal's is often half the real one, or less."]}, "run_times": {"this_property": ["r²SCAN relaxation in a fixed cell for the elastic constants, 2 runs (8 atoms, 3,388 k-points, 3 steps): 11 to 24 s each on 4 vCPUs (Intel Xeon).", "r²SCAN relaxation in a fixed cell for the elastic constants, 2 runs (8 atoms, 3,388 k-points): 14 s (3 steps) and 32 s (4 steps) on 16 vCPUs (AMD EPYC).", "Together these used 15 vCPU-minutes."]}}